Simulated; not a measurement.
{"formula": "Ir2Zn5", "space_group": "C2/c", "property": "relaxed structure and formation energy", "method": {"name": "r²SCAN", "program": "our DFT code", "known_error": "On alloys and other crystals with few anions or none in our tests, it missed measured formation enthalpies by 0.05 eV per atom and volumes by 1.5% on average. Its competing phases and elements may have used any of our builds. Put on one zero, their energies agreed within 0.13 meV per atom in nine of ten, but about one magnetic run in fifty ended in another state."}, "notes": ["A learned potential took the relaxation's first steps, and DFT finished it. No distortion of lower symmetry was looked for, except any that an order of spins or orbitals brings, so the crystal may be unstable against one.", "The values with spin–orbit coupling rest on a further run, with no atom moved. All the others leave it out. In our tests on six compounds, our DFT code and VASP differed by 0.01 eV per atom on average in the coupling's effect on the formation energy.", "The hull is built from a list of measured and predicted phases of these elements, in the same method. Most of those were relaxed by a learned potential and then loosely by DFT, which in a few left the potential's cell as it was.", "In our tests the cohesive energies of 22 transition metals missed by 0.4 eV per atom on average, and a compound carries its elements' errors in proportion.", "The states at the Fermi level are averaged over about 0.1 eV.", "A label such as Zn1 counts that element's sites, in the structure's order.", "The formation energy is relative to fcc Ir and hcp Zn.", "Our list of phases has no other structure of this formula, so none was compared."], "structure": {"cell": {"a": 12.461, "b": 4.5, "c": 7.048, "beta": 97.39}, "sites": [["Ir", "8f", 0.0835, 0.1892, 0.1056], ["Zn", "4e", 0, 0.7008, 0.25], ["Zn", "8f", 0.1258, 0.3146, 0.4598], ["Zn", "8f", 0.2133, 0.1623, 0.8274]], "relaxed_in": "r²SCAN", "before_relaxation": {"source": "a calculated one from the Alexandria database", "space_group": "C2/c", "cell": {"a": 12.568, "b": 4.584, "c": 7.112, "beta": 97.21}, "sites": [["Ir", "8f", 0.0832, 0.1856, 0.1049], ["Zn", "4e", 0, 0.6989, 0.25], ["Zn", "8f", 0.126, 0.3182, 0.4596], ["Zn", "8f", 0.2142, 0.1574, 0.828]]}}, "values": {"formation_energy_eV_per_atom": -0.24, "energy_above_hull_meV_per_atom": 54, "cohesive_energy_eV_per_atom": 3.33, "band_gap_eV": 0.0, "states_at_fermi_level_per_eV_per_atom": 0.2, "unenhanced_sommerfeld_coefficient_mJ_per_K2_per_mol_of_atoms": 0.47, "density_g_per_cm3": 12.06, "volume_Å3_per_atom": 14.0, "magnetic_order": "none", "formation_energy_with_spin_orbit_eV_per_atom": -0.228, "band_gap_with_spin_orbit_eV": 0.0, "states_at_fermi_level_with_spin_orbit_per_eV_per_atom": 0.21, "dimensions_of_bonding": 3, "is_polar": false, "nearest_neighbours_Å": {"Ir–Zn": 2.54}, "neighbours": {"Ir": "10 Zn at 2.54 to 2.77 Å and 2 Ir at 2.94 and 3.09 Å [anticuboctahedron]", "Zn1": "6 Ir (2 at 2.63, 2 at 2.69 and 2 at 2.77 Å) and 6 Zn (2 at 2.66, 2 at 2.71 and 2 at 2.73 Å) [anticuboctahedron]", "Zn2": "4 Ir at 2.54 to 2.65 Å and 8 Zn at 2.63 to 3.13 Å", "Zn3": "3 Ir (1 at 2.60, 1 at 2.63 and 1 at 2.70 Å) and 9 Zn at 2.61 to 3.03 Å [anticuboctahedron]"}, "lowest_mixture_of_other_formulas": [{"formula": "Ir4Zn9", "space_group": "I4/mmm", "share_of_atoms": 0.714, "formation_energy_eV_per_atom": -0.305, "structure_is_from": "our own calculations"}, {"formula": "Ir3Zn10", "space_group": "Cm", "share_of_atoms": 0.286, "formation_energy_eV_per_atom": -0.266, "structure_is_by_analogy": true}], "energy_above_that_mixture_meV_per_atom": 54}, "notes_on_the_results": {"notes": ["The relaxed crystal is itself among the listed phases, one from Alexandria.", "No lower state came from starting with parallel spins.", "Its electrons could fill whole bands, but these overlap the next by at least 1.47 eV."]}, "run_times": {"relaxation_and_ground_state": ["The learned potential PET-MAD, first guess at the structure, which DFT may not use (14 atoms): 10 s on 4 vCPUs (Intel Xeon).", "Our DFT code, r²SCAN single point, 4 runs (14 atoms): from 10 s (50 k-points, spin-polarised) to 29 s (192 k-points, spin-polarised, light settings) on 4 vCPUs, summing to 89 s.", "Our DFT code, r²SCAN single point (14 atoms, 192 k-points, light settings): 5 s on 16 vCPUs (AMD EPYC).", "Our DFT code, r²SCAN relaxation (14 atoms, 225 k-points, 6 steps): 68 s on 4 vCPUs (Intel Xeon 6975P-C).", "Our DFT code, r²SCAN relaxation (14 atoms, 480 k-points, 6 steps): 28 s on 16 vCPUs (AMD EPYC).", "Our DFT code, r²SCAN single point with band energies (14 atoms, 288 k-points, bands at 320 k-points): 3 s on one H100 GPU.", "Our DFT code, r²SCAN single point with density of states (14 atoms, 108 k-points, 864-point k-mesh for the density of states): 24 s on 4 vCPUs (AMD EPYC 9R45).", "Our DFT code, r²SCAN+SOC single point with density of states (14 atoms, 108 k-points, 864-point k-mesh for the density of states): 4 s on one H100 GPU.", "Together these used 22 vCPU-minutes and 7 s of an H100."]}}